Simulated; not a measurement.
{"formula": "Ba3Cr2TaO9", "space_group": "Ama2", "property": "a calculation that gave no result", "of": {"calculation": "the electrons' response", "settings": {"functional": "hse06"}}, "method": {"name": "the electrons' response in HSE06, for the crystal as relaxed in r²SCAN+U (U = 1 eV on Cr)", "program": "dft"}, "notes": ["The remaining notes are on the crystal's structure and ground state.", "The crystal's structure is within 0.1 Å of space group P6_3/mmc.", "r²SCAN+U can choose the wrong magnetic order, or give one to a crystal that really has none.", "With a U, an order of the d orbitals can distort a crystal far more than it really does."], "structure": {"cell": {"a": 14.053, "b": 9.918, "c": 5.709}, "sites": [["Ba", "4b", 0.25, 0.0013, 0], ["Ba", "8c", 0.0973, 0.1668, 0.4973], ["Cr", "8c", 0.1584, 0.3341, 0.9995], ["Ta", "4a", 0, 0, 0.9986], ["O", "4b", 0.25, 0.2592, 0.2201], ["O", "4b", 0.25, 0.2621, 0.7822], ["O", "4b", 0.25, 0.4814, 0.997], ["O", "8c", 0.0808, 0.1648, 0.9961], ["O", "8c", 0.0807, 0.4169, 0.2464], ["O", "8c", 0.0808, 0.4177, 0.7435]], "relaxed_in": "r²SCAN+U (U = 1 eV on Cr)", "starting_structure": "a guess, made by putting other elements into another crystal's structure, and relaxing or resizing it with learned potentials"}, "ground_state": {"method": "r²SCAN+U", "program": "dft", "energy_above_hull_meV_per_atom": 13, "magnetic_order": "antiferromagnetic"}, "notes_on_the_results": {"notes": ["The electrons, or their response, did not reach self-consistency.", "The remaining notes are on the crystal's structure and ground state.", "The crystal's relaxation began in space group P6_3/mmc with 30 atoms in the primitive cell, and didn't keep that symmetry.", "In our tests on oxides of tetravalent or pentavalent Cr, so narrow a gap in r²SCAN with a U was typically a quarter of HSE06's. So it may be several times too narrow, though the only one that we could set against measurement was too wide."]}, "run_times": {"this_calculation": ["HSE06 single point (30 atoms, 24 k-points, spin-polarised): 32 min on 16 vCPUs (AMD EPYC).", "HSE06 DFPT permittivity and Born charges with their ground state, stopped by an error, 2 runs (30 atoms, 24 k-points, spin-polarised): 61 to 62 min each on 32 vCPUs (AMD EPYC).", "Together these used 74 vCPU-hours."]}}